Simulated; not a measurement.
{"material": "Ibam Ti₆Ge₅(010) on Cmcm HfSi₂(010)", "family": "joints between two conductors", "design": {"substrate": "HfSi2", "film": "Ti6Ge5", "fit": 1}, "method": "One abrupt interface between two stoichiometric slabs in vacuum, at 0 K, with the film strained to the substrate. Indices are on the axes of each space group's standard setting. Each crystal was relaxed beforehand in r²SCAN+rVV10 in VASP. The learned potential PET-MAD ranked its faces and endings, and with D3 chose the arrangement, and but for magnetic metals and some other magnets set the film's thinning and inner displacements and each slab's far face, which DFT holds as they are. r²SCAN+rVV10 in our DFT code (PAW, 480 eV, dipole correction) relaxed up to 6 Å on each side of the interface, and the same atoms of each slab alone, for up to three pairs of endings. The values are those of the pair with the highest work of separation less the cost of its two cuts, which is the potential's less what the bare slabs gain in DFT.", "check_against_measurements": {"summary": "The works were compared with published values for 30 pairs. The 6 pairs of solid elements, whose values rest on estimated surface energies, were 0.27 J/m² off (root mean square), but the 24 of a metal on a carbide, nitride or boride, mostly measured as liquid drops and then raised by 28% (the median by which the solid metals' calculated surface energies exceed their liquids' measured surface tensions), were 1.3 J/m² too high on average, and their differences hardly beat predicting none (1.15 against 1.26 J/m²). The work functions of 41 faces, nearly all of elements, were 0.31 eV off, and 0.11 eV too low on average. Works between other compounds, and the distance, are unchecked. About a fifth of the library was added after this comparison: most of its magnets, ordered alloys and semimetals, every crystal of over 24 atoms, and those with Pr, Nd or a noble gas.", "properties": {"work of separation": {"bar": "missed, with an error in a change of 1.18 J/m², against a bar of 0.45 and 1.44 for predicting no change", "least_change_taken_as_resolved": "1.45 J/m²"}, "contact potential": {"bar": "missed, with an error in a change of 0.41 eV, against a bar of 0.30 and 0.82 for predicting no change", "least_change_taken_as_resolved": "0.45 eV"}}}, "warnings": ["Nothing tests how far the two crystals would react in time, or whether this interface could be grown. Other faces, endings or oxygen contents can give very different values."], "caution": "Some of these results are doubtful; see the notes after them.", "substrate": {"formula": "HfSi2", "space_group": "Cmcm", "lattice_lengths_A": [3.649, 14.542, 3.638], "face": "(010)", "cells_in_the_ending": 1, "outer_planes_before_relaxing": "Si₂, Hf at 2.1 Å, Si at 2.9 Å", "on_the_relaxed_bare_face": "each element's outermost atom lies at a depth of 0.0 Å for Si and 2.2 Å for Hf", "bare_work_function_eV": 5.46}, "film": {"formula": "Ti6Ge5", "space_group": "Ibam", "lattice_lengths_A": [7.916, 16.842, 5.202], "face": "(010)", "cells_in_the_ending": 1, "outer_planes_before_relaxing": "Ti₂Ge₂, Ti₂ at 1.3 Å, Ti₂ at 2.2 Å, Ge₂ at 2.5 Å", "on_the_relaxed_bare_face": "each element's outermost atom lies at a depth of 0.0 Å for Ge and 0.1 Å for Ti", "note": "The lattice lengths are the unstrained crystal's, and the bare levels the strained film's.", "bare_work_function_eV": 3.96}, "fit": "2 cells of Ti₆Ge₅(010) on 6 of HfSi₂(010), with [001] along [101], in 79.7 Å² and 160 atoms; the film is strained by −0.9% and −2.4% in the plane and +1.0% along its normal", "values": {"work_of_separation_J_per_m2": 3.24, "shortest_distance_across_A": 2.5, "contact_potential_eV": -1.5}, "standard_errors": {"work_of_separation_J_per_m2": 0.11, "contact_potential_eV": 0.58, "shortest_distance_across_A": 0.05}, "definitions": {"work_of_separation_J_per_m2": "The energy to part the interface into two relaxed slabs, with the film still strained.", "shortest_distance_across_A": "The shortest distance between an atom of the substrate and one of the film.", "contact_potential_eV": "The film's work function less the substrate's, on the bare faces that join.", "standard_errors": "Rough allowances for tied endings, a field in a slab, charge in r²SCAN's bands or a semimetal's gap on the k-mesh. They aren't statistical, and leave out the method's own error."}, "search": ["the learned potential PET-MAD, with D3's dispersion, relaxed 48 placings of 6 pairs of endings, and has a work of separation of 3.30 J/m² for this one", "HfSi₂ ends, before relaxing and in one cell of its face, in Si₂, Hf at 2.1 Å, Si at 2.9 Å", "Ti₆Ge₅ ends, before relaxing and in one cell of its face, in Ti₂Ge₂, Ti₂ at 1.3 Å, Ti₂ at 2.2 Å, Ge₂ at 2.5 Å"], "other_endings": ["in the same DFT with HfSi₂ ending in Si, Hf at 0.8 Å, Si₂ at 2.9 Å, which ranks 0.07 J/m² behind: contact potential −0.35 eV and work of separation 3.02 J/m², with a bare work function of 4.31 eV for HfSi₂ and Ge–Si nearest across (its joined cell's furthest atom, of Si, moved 0.87 Å)", "in the same DFT with HfSi₂ ending in Hf, Si at 0.8 Å, Si at 2.3 Å, which ranks 0.29 J/m² behind: contact potential −0.50 eV and work of separation 2.97 J/m², with a bare work function of 4.46 eV for HfSi₂ and Ti–Si nearest across (its joined cell's furthest atom, of Ti, moved 0.51 Å; less sure, for a rearranged bare slab)", "another pair of endings ties with the first, in this ranking or in the potential's alone, so its values could have come first"], "bonding": "shortest distance across 2.50 Å (Ti–Si, the film's atom first); contacts within 1.17 times their covalent radii and 0.7 Å of both atoms' shortest: Ti–Si 25.1 per nm² at 2.50–2.76 Å, Ge–Si 10.0 per nm² at 2.53–2.57 Å", "structure": {"cell_A": [[3.638, 3.65, 0.0], [-10.915, 10.948, 0.0], [0.0, 0.0, 43.2]], "symbols": "Hf Si Si Hf Si Si Hf Si Si Hf Si Si Hf Si Si Hf Si Si Hf Si Si Hf Si Si Hf Si Si Hf Si Si Hf Si Si Hf Si Si Hf Si Si Hf Si Si Hf Si Si Hf Si Si Hf Si Si Hf Si Si Hf Si Si Hf Si Si Hf Si Si Hf Si Si Hf Si Si Hf Si Si Ge Ge Ti Ti Ge Ge Ti Ti Ti Ti Ge Ge Ge Ge Ti Ti Ti Ti Ge Ge Ti Ti Ge Ge Ti Ti Ge Ge Ti Ti Ti Ti Ge Ge Ge Ge Ti Ti Ti Ti Ge Ge Ti Ti Ge Ge Ti Ti Ge Ge Ti Ti Ti Ti Ge Ge Ge Ge Ti Ti Ti Ti Ge Ge Ti Ti Ge Ge Ti Ti Ge Ge Ti Ti Ti Ti Ge Ge Ge Ge Ti Ti Ti Ti Ge Ge Ti Ti", "substrate_atoms": 72, "positions_from_the_learned_potential_A": [[-4.55, 10.95, 6.81], [-6.37, 9.12, 7.01], [-4.55, 9.12, 8.8], [-6.37, 10.95, 9.64], [-6.37, 9.12, 11.72], [-4.55, 7.3, 11.72], [-4.55, 9.12, 13.82], [-6.34, 7.26, 14.58], [-4.53, 10.91, 16.06], [-6.39, 9.13, 16.75], [-6.47, 11.03, 18.75], [-4.75, 9.27, 18.79], [-8.19, 10.95, 6.81], [-6.37, 12.77, 7.01], [-8.19, 9.12, 8.8], [-10.01, 10.95, 9.64], [-6.37, 12.77, 11.72], [-4.55, 10.95, 11.72], [-8.19, 9.12, 13.82], [-6.37, 10.95, 14.51], [-8.19, 10.95, 16.08], [-6.39, 12.8, 16.74], [-10.0, 10.95, 18.94], [-8.26, 9.22, 18.76], [-0.91, 7.3, 6.81], [-2.73, 5.47, 7.01], [-0.91, 5.47, 8.8], [-2.73, 7.3, 9.64], [-2.73, 5.47, 11.72], [-0.91, 3.65, 11.72], [-0.91, 5.47, 13.82], [-2.76, 3.68, 14.58], [-0.92, 7.33, 16.2], [-2.75, 5.5, 17.02], [-2.74, 7.31, 19.84], [-0.71, 5.33, 18.78], [-4.55, 7.3, 6.81], [-2.73, 9.12, 7.01], [-4.55, 5.47, 8.8], [-6.37, 7.3, 9.64], [-2.73, 9.12, 11.72], [-0.91, 7.3, 11.72], [-4.55, 5.47, 13.82], [-2.73, 7.3, 14.62], [-4.53, 7.27, 16.2], [-2.7, 9.1, 17.02], [-6.52, 7.49, 18.78], [-4.56, 5.48, 19.82], [2.73, 3.65, 6.81], [0.91, 1.82, 7.01], [-8.19, 12.77, 8.8], [0.91, 3.65, 9.64], [0.91, 1.82, 11.72], [-8.19, 10.95, 11.72], [-8.19, 12.77, 13.82], [-10.01, 10.95, 14.5], [2.73, 3.65, 16.08], [0.94, 1.81, 16.74], [1.01, 3.58, 18.75], [-8.18, 12.78, 18.95], [-0.91, 3.65, 6.81], [0.91, 5.47, 7.01], [-0.91, 1.82, 8.8], [-2.73, 3.65, 9.64], [0.91, 5.47, 11.72], [2.73, 3.65, 11.72], [-0.91, 1.82, 13.82], [0.91, 3.65, 14.51], [-0.92, 3.69, 16.06], [0.93, 5.47, 16.75], [-2.57, 3.46, 18.78], [-0.83, 1.74, 18.76], [-2.73, 7.31, 36.39], [-4.55, 5.49, 36.39], [-5.15, 7.91, 35.76], [-5.77, 12.19, 35.76], [-7.04, 9.83, 35.73], [-3.88, 10.28, 35.73], [-2.47, 8.87, 34.1], [-8.45, 11.22, 34.1], [-5.46, 10.05, 33.59], [-7.28, 8.23, 33.6], [-6.18, 12.59, 33.19], [-4.75, 7.51, 33.19], [-7.44, 10.2, 31.83], [-3.48, 9.89, 31.83], [-2.73, 7.31, 31.51], [-4.55, 5.49, 31.5], [-5.76, 8.55, 30.68], [-5.16, 11.54, 30.67], [-6.74, 13.16, 29.42], [-4.18, 6.94, 29.42], [-3.15, 9.55, 29.36], [-7.78, 10.55, 29.36], [-7.28, 8.22, 28.28], [-5.46, 10.05, 28.27], [-5.96, 12.37, 27.19], [-4.96, 7.72, 27.19], [-2.37, 8.76, 27.13], [-8.56, 11.34, 27.13], [-6.97, 9.73, 25.89], [-3.93, 10.33, 25.86], [-4.55, 5.48, 25.02], [-2.73, 7.31, 25.02], [-5.29, 8.05, 24.67], [-5.6, 12.02, 24.76], [-2.93, 9.33, 23.32], [-8.0, 10.77, 23.41], [-7.31, 8.24, 22.96], [-5.48, 10.08, 22.96], [-6.64, 13.05, 22.59], [-4.24, 7.0, 22.24], [-5.83, 8.58, 20.89], [-5.32, 11.72, 20.88], [-8.02, 10.78, 20.79], [-3.28, 9.68, 20.78], [-8.19, 12.79, 36.39], [-10.0, 10.96, 36.39], [0.31, 2.43, 35.76], [-0.31, 6.72, 35.76], [-1.59, 4.35, 35.73], [1.58, 4.8, 35.73], [2.99, 3.4, 34.1], [-3.0, 5.75, 34.1], [-0.0, 4.57, 33.59], [-1.82, 2.75, 33.6], [-0.72, 7.11, 33.19], [0.71, 2.03, 33.19], [-1.98, 4.73, 31.83], [1.98, 4.42, 31.83], [-8.19, 12.78, 31.51], [-10.01, 10.96, 31.5], [-0.31, 3.08, 30.68], [0.3, 6.07, 30.67], [-1.28, 7.69, 29.42], [1.27, 1.47, 29.42], [2.31, 4.07, 29.36], [-2.32, 5.07, 29.36], [-1.82, 2.75, 28.28], [-0.01, 4.57, 28.27], [-0.5, 6.9, 27.19], [0.49, 2.25, 27.19], [3.09, 3.29, 27.13], [-3.1, 5.86, 27.13], [-1.53, 4.29, 25.86], [1.5, 4.88, 25.88], [-10.01, 10.96, 25.08], [-8.19, 12.78, 25.08], [0.14, 2.6, 24.75], [-0.17, 6.57, 24.67], [2.53, 3.85, 23.41], [-2.54, 5.29, 23.32], [-1.79, 2.73, 22.95], [0.02, 4.54, 22.95], [-1.23, 7.62, 22.24], [1.18, 1.56, 22.59], [-0.15, 2.9, 20.88], [0.36, 6.04, 20.89], [-2.19, 4.94, 20.77], [2.57, 3.83, 20.79]], "relaxed_positions_A": [[-4.55, 10.95, 6.81], [-6.37, 9.12, 7.01], [-4.55, 9.12, 8.8], [-6.37, 10.95, 9.64], [-6.37, 9.12, 11.72], [-4.55, 7.3, 11.72], [-4.55, 9.12, 13.82], [-6.35, 7.29, 14.58], [-4.56, 10.96, 16.08], [-6.36, 9.12, 16.81], [-6.39, 10.97, 18.9], [-4.61, 9.13, 18.85], [-8.19, 10.95, 6.81], [-6.37, 12.77, 7.01], [-8.19, 9.12, 8.8], [-10.01, 10.95, 9.64], [-6.37, 12.77, 11.72], [-4.55, 10.95, 11.72], [-8.19, 9.12, 13.82], [-6.38, 10.95, 14.52], [-8.18, 10.95, 16.13], [-6.39, 12.8, 16.85], [-10.01, 10.95, 19.07], [-8.2, 9.16, 18.89], [-0.91, 7.3, 6.81], [-2.73, 5.47, 7.01], [-0.91, 5.47, 8.8], [-2.73, 7.3, 9.64], [-2.73, 5.47, 11.72], [-0.91, 3.65, 11.72], [-0.91, 5.47, 13.82], [-2.75, 3.66, 14.58], [-0.93, 7.35, 16.22], [-2.69, 5.44, 16.81], [-2.73, 7.31, 20.42], [-0.85, 5.47, 18.85], [-4.55, 7.3, 6.81], [-2.73, 9.12, 7.01], [-4.55, 5.47, 8.8], [-6.37, 7.3, 9.64], [-2.73, 9.12, 11.72], [-0.91, 7.3, 11.72], [-4.55, 5.47, 13.82], [-2.73, 7.3, 14.58], [-4.53, 7.25, 16.22], [-2.77, 9.15, 16.81], [-6.37, 7.35, 18.85], [-4.55, 5.49, 20.42], [2.73, 3.65, 6.81], [0.91, 1.82, 7.01], [-8.19, 12.77, 8.8], [0.91, 3.65, 9.64], [0.91, 1.82, 11.72], [-8.19, 10.95, 11.72], [-8.19, 12.77, 13.82], [-10.0, 10.95, 14.55], [2.72, 3.65, 16.13], [0.93, 1.8, 16.85], [0.94, 3.63, 18.89], [-8.19, 12.78, 19.07], [-0.91, 3.65, 6.81], [0.91, 5.47, 7.01], [-0.91, 1.82, 8.8], [-2.73, 3.65, 9.64], [0.91, 5.47, 11.72], [2.73, 3.65, 11.72], [-0.91, 1.82, 13.82], [0.92, 3.65, 14.52], [-0.9, 3.64, 16.08], [0.91, 5.48, 16.81], [-2.72, 3.6, 18.85], [-0.9, 1.79, 18.89], [-2.73, 7.31, 36.62], [-4.55, 5.48, 36.62], [-5.15, 7.9, 35.99], [-5.77, 12.19, 35.99], [-7.04, 9.82, 35.96], [-3.88, 10.27, 35.96], [-2.47, 8.87, 34.33], [-8.45, 11.22, 34.33], [-5.46, 10.04, 33.82], [-7.28, 8.22, 33.83], [-6.18, 12.58, 33.42], [-4.75, 7.5, 33.42], [-7.44, 10.2, 32.06], [-3.48, 9.89, 32.06], [-2.73, 7.31, 31.74], [-4.55, 5.48, 31.73], [-5.76, 8.55, 30.91], [-5.16, 11.54, 30.9], [-6.74, 13.16, 29.65], [-4.18, 6.94, 29.65], [-3.14, 9.54, 29.59], [-7.78, 10.54, 29.59], [-7.28, 8.22, 28.51], [-5.46, 10.04, 28.5], [-5.96, 12.37, 27.42], [-4.96, 7.72, 27.42], [-2.37, 8.76, 27.36], [-8.56, 11.33, 27.36], [-7.0, 9.76, 26.07], [-3.93, 10.34, 26.09], [-4.55, 5.48, 25.25], [-2.73, 7.31, 25.25], [-5.32, 8.07, 24.91], [-5.6, 12.01, 24.95], [-2.94, 9.34, 23.57], [-8.0, 10.76, 23.59], [-7.3, 8.23, 23.13], [-5.48, 10.07, 23.13], [-6.65, 13.06, 22.75], [-4.28, 7.04, 22.6], [-5.79, 8.55, 21.05], [-5.32, 11.73, 21.06], [-8.0, 10.77, 20.95], [-3.28, 9.68, 20.98], [-8.19, 12.78, 36.62], [-10.0, 10.96, 36.62], [0.31, 2.43, 35.99], [-0.31, 6.71, 35.99], [-1.59, 4.35, 35.96], [1.58, 4.8, 35.96], [2.99, 3.39, 34.33], [-3.0, 5.74, 34.33], [-0.0, 4.57, 33.82], [-1.82, 2.75, 33.83], [-0.72, 7.11, 33.42], [0.71, 2.03, 33.42], [-1.98, 4.72, 32.06], [1.98, 4.42, 32.06], [-8.19, 12.78, 31.74], [-10.01, 10.96, 31.73], [-0.31, 3.07, 30.91], [0.3, 6.06, 30.9], [-1.28, 7.68, 29.65], [1.27, 1.46, 29.65], [2.31, 4.07, 29.59], [-2.32, 5.07, 29.59], [-1.82, 2.74, 28.51], [-0.0, 4.57, 28.5], [-0.5, 6.9, 27.42], [0.49, 2.24, 27.42], [3.09, 3.28, 27.36], [-3.1, 5.86, 27.36], [-1.53, 4.28, 26.09], [1.53, 4.85, 26.07], [-10.01, 10.96, 25.28], [-8.19, 12.78, 25.28], [0.14, 2.6, 24.95], [-0.15, 6.54, 24.91], [2.53, 3.85, 23.59], [-2.53, 5.28, 23.57], [-1.8, 2.73, 23.12], [0.01, 4.55, 23.13], [-1.18, 7.57, 22.6], [1.18, 1.56, 22.75], [-0.15, 2.88, 21.05], [0.32, 6.07, 21.05], [-2.18, 4.93, 20.98], [2.54, 3.84, 20.95]], "largest_force_eV_per_A": 0.034}, "notes_on_the_results": {"warnings": ["The joined cell has rearranged, moving an atom of Si in HfSi₂ by 1.4 Å, and another search could end elsewhere."]}, "run_times": ["structure search with the learned potential PET-MAD and D3 (160 atoms): 515 s on 16 vCPUs (AMD EPYC).", "r²SCAN+rVV10 relaxation of a slab in our DFT code, 7 runs (72 to 160 atoms): 146 to 1,576 s each on 16 vCPUs (Intel Xeon).", "r²SCAN+rVV10 single point of a slab in our DFT code, 7 runs (72 to 160 atoms): 82 to 578 s each on 16 vCPUs (Intel Xeon)."]}